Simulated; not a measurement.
{"formula": "Ni2V2O7", "space_group": "P2_1/c", "property": "vacancy", "of": {"defect": "O vacancy", "site": ["O", "4e", 0.3207, 0.6256, 0.6519], "charge": 0}, "method": {"name": "r²SCAN+U (U = 2.4 eV on Ni and 1 eV on V) supercell, relaxed in a fixed cell", "program": "dft", "known_error": ""}, "notes": ["Those differ slightly, which adds to the error of any difference between the runs, and can by itself fail a check.", "It is in an antiferromagnetic supercell of 88 atoms that repeats every 10.4 Å.", "With a U, the energy of elemental O has a shift that is fitted to measured formation enthalpies.", "In the compound the chemical potential of O is at most its element's, and wherever it is lower, the vacancy costs less by as much.", "Only the neutral defect was calculated, though in a crystal with a gap a charged one may cost less.", "An element's sites are numbered in the order in which the structure lists them.", "The remaining notes are on the crystal's structure and ground state.", "In our tests on oxides of divalent Mn or Ni, the gap in r²SCAN with a U was mostly too narrow, by up to 1.8 eV.", "r²SCAN+U can choose the wrong magnetic order, or give one to a crystal that really has none."], "caution": "The crystal's structure or ground state is in some doubt; see the notes after the results.", "values": {"formation_energy_with_its_atom_put_in_its_element_eV": 3.4, "element_as": "O₂'s fitted energy", "change_of_net_moment_muB": 2.0}, "structure": {"cell": {"a": 6.533, "b": 8.295, "c": 9.361, "beta": 99.97}, "sites": [["Ni", "4e", 0.1463, 0.1215, 0.4633], ["Ni", "4e", 0.3035, 0.1127, 0.1792], ["V", "4e", 0.1942, 0.0191, 0.8128], ["V", "4e", 0.362, 0.7404, 0.0315], ["O", "4e", 0.0282, 0.0836, 0.2477], ["O", "4e", 0.1467, 0.6206, 0.9933], ["O", "4e", 0.1691, 0.1307, 0.9599], ["O", "4e", 0.2557, 0.1416, 0.6813], ["O", "4e", 0.3207, 0.6256, 0.6519], ["O", "4e", 0.3961, 0.6305, 0.3763], ["O", "4e", 0.4272, 0.1262, 0.3949]], "relaxed_in": "r²SCAN+U (U = 2.4 eV on Ni and 1 eV on V)", "starting_structure": "a measured one from the Crystallography Open Database"}, "ground_state": {"method": "r²SCAN+U", "program": "dft", "energy_above_hull_meV_per_atom": 0, "magnetic_order": "antiferromagnetic", "kind_of_order_is_decided_in_this_method": false}, "notes_on_the_results": {"notes": ["Of the sites that DFT relaxed, the cheapest is O5.", "The atom was taken from O6, but on relaxing, a neighbour on O5 moves into its place.", "The crystal's gap in r²SCAN+U is 2.82 eV, and the vacancy leaves 1.0 electrons in it, about 1.4 eV above the valence band, and 1.0 electrons in it, about 2.0 eV above the valence band. Further filled levels lie up to about 0.2 eV above the valence band.", "Taken as a simple anion's, the vacancy frees two electrons. A U can hold them on single atoms, so relaxations were started with them on chosen atoms, and with none chosen. In the lowest, they go mainly to 1 V at 1.8 Å and 1 V at 3.3 Å from the empty site. The moment within those atoms' spheres is 0.7 μB, against 0.0 in the crystal. Of the four starts, two ended in that state. The start on 2 V at 1.8 Å ended with them on 1 V at 1.8 Å and 1 V at 3.3 Å, 0.05 eV higher. The start on 1 V at 3.3 Å and 1 V at 3.6 Å ended with them on 1 V at 1.8 Å and 1 V at 3.3 Å, 0.06 eV higher, and with a net moment of 0.0 μB in the cell against the lowest's 2.0. Other placements may be lower.", "A learned potential (PET-OMat) gave DFT its first guess, and found no other low minimum by pushing the atoms around this vacancy. Further sites were relaxed only with that potential, which puts O4, O7, O1 and 2 more higher, though it can misrank them.", "The remaining notes are on the crystal's structure and ground state.", "The magnetic order is undecided, since the lowest states are too close to rank with confidence."]}, "run_times": {"this_property": ["The learned potential PET-OMat, relaxations of a supercell with a vacancy (87 atoms, 7 defect positions): 2.9 min on 16 vCPUs (Intel Xeon).", "r²SCAN+U single point, 3 runs (spin-polarised): from 89 s (44 atoms, 18 k-points) to 4.7 min (87 atoms, 9 k-points) on 4 vCPUs (Intel Xeon 6975P-C), summing to 8.5 min.", "r²SCAN+U single point (87 atoms, 16 k-points, spin-polarised): 6 s on one H100 GPU.", "r²SCAN+U relaxation in a fixed cell, 2 runs (87 atoms, 9 k-points, spin-polarised): 8.1 min (12 steps) and 11 min (9 steps) on 16 vCPUs (Intel Xeon).", "r²SCAN+U relaxation in a fixed cell, 2 runs (9 k-points, spin-polarised): 7 s (88 atoms, 5 steps) and 14 s (87 atoms, 10 steps) on one H100 GPU.", "r²SCAN+U relaxation in a fixed cell (87 atoms, 9 k-points, spin-polarised, 8 steps): 32 min on 16 vCPUs (AMD EPYC).", "Together these used 15 vCPU-hours and 27 s of an H100.", "Its runs, timed or not, include those on the perfect crystal, but not any shared ones behind its element's energy."]}}